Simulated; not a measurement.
{"formula": "Ag2SiTe2Se", "space_group": "Cmc2_1", "property": "Bader charges", "method": {"name": "r²SCAN+rVV10, with Bader's analysis of the density", "program": "our DFT code", "known_error": "In our tests on over 100 crystals, our DFT code's and VASP's mean charges of an element differed by 0.01 e in the median, and by about 0.3 e at most, in perchlorates, where our DFT code's match a calculation with all the electrons."}, "notes": ["A Bader charge is not an oxidation state: in a salt it's usually smaller, and in an alloy it also counts how the atoms share the space.", "Our own script averages the atoms' charges, and gives any maximum of the density on a bond between two like atoms of a non-metal or metalloid to those atoms.", "The values leave out spin–orbit coupling.", "The remaining notes are on the crystal's structure and ground state.", "r²SCAN+rVV10 puts Cu's and Ag's filled d levels too high, so such a compound's gap is typically 0.6 to 1.1 eV too narrow, and can close."], "values": {"mean_charges_e": {"Ag": 0.2, "Si": 1.29, "Te": -0.4, "Se": -0.9}, "mean_basin_volumes_Å3": {"Ag": 24.0, "Si": 14.2, "Te": 37.2, "Se": 30.5}}, "structure": {"cell": {"a": 13.035, "b": 7.463, "c": 6.873}, "sites": [["Ag", "8b", 0.1475, 0.1585, 0], ["Si", "4a", 0, 0.355, 0.4885], ["Te", "8b", 0.1591, 0.1973, 0.3965], ["Se", "4a", 0, 0.3593, 0.8442]], "relaxed_in": "r²SCAN+rVV10", "starting_structure": "a calculated one from the Alexandria database"}, "ground_state": {"method": "r²SCAN+rVV10", "program": "our DFT code", "energy_above_hull_meV_per_atom": 69, "magnetic_order": "none"}, "run_times": {"this_property": ["Our DFT code, r²SCAN+rVV10 single point with Bader charges (12 atoms, 120 k-points): 41 s on 4 vCPUs (AMD EPYC)."]}}